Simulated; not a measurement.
{"formula": "MgTeO4", "space_group": "P2_1/c", "property": "Bader charges", "method": {"name": "r²SCAN, with Bader's analysis of the density", "program": "our DFT code", "known_error": "In our tests on over 100 crystals, our DFT code's and VASP's mean charges of an element differed by 0.01 e in the median, and by about 0.3 e at most, in perchlorates, where our DFT code's match a calculation with all the electrons."}, "notes": ["A Bader charge is not an oxidation state: in a salt it's usually smaller, and in an alloy it also counts how the atoms share the space.", "Our own script averages the atoms' charges, and gives any maximum of the density on a bond between two like atoms of a non-metal or metalloid to those atoms.", "The values leave out spin–orbit coupling.", "The remaining notes are on the crystal's structure and ground state.", "The gap in r²SCAN is typically 20 to 30% too narrow, by our tests."], "structure": {"cell": {"a": 5.581, "b": 4.675, "c": 5.561, "beta": 112.76}, "sites": [["Mg", "2a", 0, 0, 0], ["Te", "2d", 0.5, 0, 0.5], ["O", "4e", 0.1787, 0.1785, 0.3665], ["O", "4e", 0.3539, 0.7196, 0.6717]], "relaxed_in": "r²SCAN", "starting_structure": "a calculated one from the Alexandria database"}, "values": {"mean_charges_e": {"Mg": 1.78, "Te": 3.46, "O": -1.31}, "mean_basin_volumes_Å3": {"Mg": 4.7, "Te": 8.5, "O": 13.4}}, "ground_state": {"method": "r²SCAN", "program": "our DFT code", "energy_above_hull_meV_per_atom": 0, "magnetic_order": "none"}, "run_times": {"this_property": ["Our DFT code, r²SCAN single point with Bader charges (12 atoms, 256 k-points): 21 s on 4 vCPUs (AMD EPYC)."]}}